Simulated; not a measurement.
{"formula": "Fe2(CO3)3", "space_group": "R3", "property": "magnetic ground state among collinear orders", "method": {"name": "r²SCAN+U (U = 2.5 eV on Fe)", "program": "dft", "known_error": "On oxides and halides with a U in our tests, it told rightly whether a magnet has a net moment or is an antiferromagnet in 158 of 184, missed measured ordered moments by 0.3 μB on average, and gave an order to 10 of 11 that really have none. Its competing phases and elements may have used any of our builds. Put on one zero, their energies agreed within 0.13 meV per atom in nine of ten, but about one magnetic run in fifty ended in another state."}, "notes": ["The moments are spins alone, and a site's is that within a sphere whose radius is about 0.4 of its atom's shortest bond.", "A label such as Fe1 counts that element's sites, in the structure's order.", "In our tests on oxides, the gap in r²SCAN with a U missed measured ones by 0.5 eV on average, and was about as often too wide as too narrow."], "caution": "Some of these results are doubtful; see the notes after them.", "structure": {"cell": {"a": 12.268, "c": 7.663}, "sites": [["Fe", "3a", 0, 0, 0], ["Fe", "9b", 0.0417, 0.4584, 0.8715], ["C", "9b", 0.005, 0.2003, 0.8493], ["C", "9b", 0.1812, 0.1304, 0.3294], ["O", "9b", 0.053, 0.3733, 0.4257], ["O", "9b", 0.0516, 0.8176, 0.3251], ["O", "9b", 0.0888, 0.5184, 0.6264], ["O", "9b", 0.1476, 0.0639, 0.8316], ["O", "9b", 0.1508, 0.0567, 0.1941], ["O", "9b", 0.2106, 0.0949, 0.4694]], "relaxed_in": "r²SCAN+U (U = 2.5 eV on Fe)", "starting_structure": "a calculated one from the Materials Project"}, "values": {"magnetic_order": "antiferromagnetic", "kind_of_order_is_decided_in_this_method": true, "net_moment_μB_per_formula_unit": 0.0, "site_moments_μB": {"Fe1": [4.01, -4.01], "Fe2": [3.95, -3.95], "O2": [0.08, -0.08], "O3": [0.09, -0.09], "O4": [0.09, -0.09], "O5": [0.07, -0.07], "O6": [0.07, -0.07]}, "list_of_orders": [{"order": "the ground state's order (spins opposed in all of the Fe2–Fe2 pairs at 3.47 Å and none of the Fe1–Fe2 pairs at 3.55 Å)", "energy_meV_per_magnetic_atom": -18.1}, {"order": "spins opposed in 2/3 of the Fe2–Fe2 pairs at 3.47 Å and 2/3 of the Fe1–Fe2 pairs at 3.55 Å", "energy_meV_per_magnetic_atom": -13.7}, {"order": "spins opposed in 2/3 of the Fe2–Fe2 pairs at 3.47 Å and 1/3 of the Fe1–Fe2 pairs at 3.55 Å", "energy_meV_per_magnetic_atom": -11.2}, {"order": "parallel spins", "energy_meV_per_magnetic_atom": 0}]}, "ground_state": {"method": "r²SCAN+U", "program": "dft", "energy_above_hull_meV_per_atom": 55}, "notes_on_the_results": {"notes": ["By their coarse meshes of k-points, the list's energies can be several meV off.", "Spins are opposed in all of the Fe2–Fe2 pairs at 3.47 Å and in none of the Fe1–Fe2 pairs at 3.56 Å. The spins form (001) layers 1.0 to 1.6 Å apart, two up and two down.", "This is the lowest state found from 11 collinear starts. The list's distances and energies, per Fe, are from rougher runs with fewer k-points, on the structure relaxed from parallel spins. With the two compared states relaxed and with the full k-points, this state lies 18.5 meV per Fe below parallel spins. The list leaves out further states, from −10.7 up."]}}